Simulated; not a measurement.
{"property": "XPS core-level shifts at a defect", "host": "litharge-type SnO", "formula": "SnO", "space_group": "P4/nmm", "defect": "Na on a site of Sn next to an interstitial H", "symbol": "Na_Sn–H_i(0)", "charge": 0, "series": ["Core-level shifts of Na in litharge-type SnO", "Core-level shifts of the host's atoms around a guest on a site of Sn next to an interstitial H in litharge-type SnO"], "method": "Every value is calculated by DFT, and not measured, in the plane-wave PAW program VASP 6.6.1. The cell has 120 sites, on a lattice from r²SCAN in our DFT code, with one mean-value k-point, a cutoff of 410 eV, a finer grid for the density than usual and the PAW files H, Na_pv, O and Sn_d. The start is the lowest state of this charge in an earlier search of many sites, shapes and spins, in r²SCAN and HSE06. Its relaxation is in the meta-GGA r²SCAN, as a closed shell. That state's bonds, charges and core levels are used to choose at most three atoms, within 5.5 Å of the defect. On that structure, r²SCAN, the screened hybrid HSE06 and the GGA PBEsol give each one's binding energy as the difference of two total energies (ΔSCF), without and with a whole core hole. Its electron leaves the cell, the valence electrons relax, and the atoms and the other core electrons are held. The hole has no spin, and there is no spin–orbit coupling. Such an energy holds a constant of the PAW file, so only its shift is given, from a reference in the same supercell. Our own code aligns each cell with the perfect one by its far atoms' core levels, and takes out the potential of a charged defect's images, as Kumagai and Oba's point charges (Phys. Rev. B 89, 195205) in the crystal's calculated static permittivity. Bader charges are from critic2, with the smooth valence density summed in the whole density's basins, so they can differ from all-electron ones. The warm-ups start from neutral atoms' density, which in a charged cell draws a harmless warning from VASP's mixer (BRMIX).", "definitions": "A positive shift is to a higher binding energy. It's that between two peaks of one sample, with one Fermi level, in the limit of few defects. A defect that moves the Fermi level also moves all the peaks together, which isn't counted. A charged defect's own potential is counted, with no screening by free carriers or by a nearby defect of the other sign. The initial-state part is from the Kohn–Sham core level in the ground state, and the screening part is the rest, which is negative where the electrons screen the hole better than at the reference. The final state is the one that an SCF with a closed shell reached, and there are no satellites, widths or intensities. Few atoms lie beside a dilute defect, so a shift doesn't show that its peak could be seen. A small v is a vacancy.", "lab_check": "This method missed its lab check, whose mark was a mean miss of 25%. On 36 shifts of a host's atom with one or two known bonds changed, r²SCAN's mean miss was 0.63 eV, or 56% of the measured shifts' mean size (59% in HSE06 and 52% in PBEsol). Of the 34 that were measured at 0.3 eV or more, it gave 33 the right sign and 1 almost no shift, but it gave the smaller shift of Si–H in silicon the wrong sign. All are lines of O, C, Si, Ge or As, so no metal's line was checked, and none was measured at a lone defect in a bulk crystal. They are of the same bond at a surface, at an interface or in a film, where its strain, screening and charge differ. Our shift was too large in 13 of the 14 where our defect was charged (mostly O–H), and too small in 15 of the 22 where it was neutral. On 6 shifts between two forms of a guest, mostly in heavily doped or implanted samples, r²SCAN's mean miss was 2.55 eV (89%), with every sign right. Most of that miss is from two shifts in SiO₂ between forms of opposite charge, which it made about 2.5 times too large.", "known_error": "In our tests in r²SCAN, a cell about twice as large moved 35 shifts at 16 charged defects by a mean 0.02 eV (1.5% of their mean size) and at most 0.08, and 12 shifts at 6 neutral ones by a mean 0.04 eV (6%) and at most 0.15, at a deep defect in silicon. A cutoff of 600 eV with harder PAW files for the light elements moved 20 shifts by a mean 0.01 eV (0.7%). Like atoms' core levels in the perfect cells differ by up to 0.04 eV, and mostly by under 0.01, so a shift of under 0.1 eV means little. Searching 61 defects again, with three times the random moves, found a lower state at 7 of their 183 stable charges (4%).", "notes": ["H has no core level."], "lines": [{"line": "Na 1s", "atom": "Na1", "which": "the defect's own Na", "neighbours_in_r²SCAN": "4 O at 2.23 to 2.44 Å and 1 H at 2.34 Å", "Bader_charge_in_r²SCAN_e": 0.86, "against": "the line of Na_Sn(-1) in the same crystal", "shift_eV": {"r²SCAN": 0.3, "HSE06": 0.31, "PBEsol": 0.29}, "agreement_between_methods": "The three methods agree on the sign. They span 0.02 eV, or 7% of their mean size.", "parts_in_r²SCAN_eV": {"initial_state": 0.31, "screening": -0.01}, "alignment_and_images_included_in_r²SCAN_eV": 0.17, "reference_sites_in_r²SCAN": [{"neighbours": "4 O at 2.30 to 2.31 Å", "Bader_charge_e": 0.86}]}, {"line": "O 1s", "atom": "O3", "which": "an O that is bonded to H, and is on or near a site of its own, 1.0 Å from the nearest part of the defect", "neighbours_in_r²SCAN": "1 H at 0.99 Å, 2 Sn at 2.20 to 2.26 Å and 1 Na at 2.26 Å", "Bader_charge_in_r²SCAN_e": -1.31, "against": "the line of O in the perfect crystal", "shift_eV": {"r²SCAN": 1.28, "HSE06": 1.3, "PBEsol": 1.15}, "agreement_between_methods": "The three methods agree on the sign. They span 0.15 eV, or 12% of their mean size.", "parts_in_r²SCAN_eV": {"initial_state": 0.45, "screening": 0.83}, "alignment_and_images_included_in_r²SCAN_eV": -0.1, "reference_sites_in_r²SCAN": [{"neighbours": "4 Sn at 2.23 Å", "Bader_charge_e": -1.32}]}, {"line": "Sn 3d", "atom": "Sn17", "which": "the Sn whose bonds the defect changes most, or one of several such, which is on or near a site of its own, 3.7 Å from the nearest part of the defect", "neighbours_in_r²SCAN": "3 O at 2.11 to 2.20 Å", "Bader_charge_in_r²SCAN_e": 1.27, "against": "the line of Sn in the perfect crystal", "shift_eV": {"r²SCAN": -0.03, "HSE06": 0.04, "PBEsol": -0.01}, "agreement_between_methods": "The three methods agree that it's within 0.1 eV of zero. They span 0.07 eV.", "parts_in_r²SCAN_eV": {"initial_state": 0.13, "screening": -0.16}, "alignment_and_images_included_in_r²SCAN_eV": -0.1, "reference_sites_in_r²SCAN": [{"neighbours": "4 O at 2.23 Å", "Bader_charge_e": 1.32}]}], "structure_in_r²SCAN": {"shape": "One Na lies 0.33 Å from a 4-fold site of Sn, with 4 O at 2.23 to 2.44 Å and 1 H at 2.34 Å. One H lies between the sites, with 1 O at 0.99 Å. Those two atoms are 2.34 Å apart. Of the host's other atoms, these have drawn apart: Sn–O from 2.22 to 3.12 Å.", "largest_force_eV_per_Å": 0.03, "triplet_above_the_closed_shell_at_this_structure_and_k_point_eV": 0.83, "nearest_and_most_shifted_atoms": {"columns": "atom, x, y and z (Å from the defect's middle), Bader charge (e), and initial-state shift (eV; Na 1s, O 1s and Sn 3d) from its own site in the perfect crystal, or for one of the defect's own atoms from its reference", "rows": ["Na1 1.002 -0.569 0.199 +0.86 +0.31", "H2 -1.002 0.569 -0.198 +0.55 –", "O3 -1.160 -0.022 0.575 -1.31 +0.45", "O4 2.843 -0.544 1.456 -1.33 -0.48", "O5 0.692 -2.520 1.353 -1.32 -0.32", "O6 0.874 1.569 1.372 -1.32 -0.45", "Sn7 -3.298 -0.476 0.018 +1.33 -0.09", "Sn8 -1.160 1.411 -2.633 +1.33 +0.09", "Sn9 -1.089 1.370 2.279 +1.32 -0.02", "O10 -3.298 1.353 1.245 -1.31 -0.19", "O11 -1.257 3.208 1.208 -1.32 -0.01", "Sn12 0.818 3.291 0.130 +1.31 -0.15", "Sn13 2.613 -2.443 2.435 +1.32 -0.14", "Sn14 2.710 1.387 2.435 +1.32 -0.21", "Sn15 -3.187 3.249 0.120 +1.32 -0.05", "Sn16 4.526 -0.566 0.154 +1.31 -0.20", "Sn17 -1.134 -2.503 2.468 +1.27 +0.13", "O18 2.769 3.406 1.225 -1.32 -0.16"]}, "references": {"Na_Sn(-1)": "One Na lies on a 4-fold site of Sn, with 4 O at 2.30 to 2.31 Å."}, "primitive_cell_Å": ["3.8079 0.0000 0.0000", "0.0000 3.8079 0.0000", "0.0000 0.0000 4.9387"], "supercell_matrix": [[-1, -2, 2], [2, 1, 2], [-2, 3, 0]], "nearest_image_Å": 13}, "run_times": ["r²SCAN relaxation in VASP, with core levels and a triplet's single point, 2 runs (120 to 121 atoms): 741 to 1,242 s each on 16 vCPUs (AMD EPYC).", "r²SCAN relaxation of the perfect cell in VASP, with core levels (120 atoms): 508 s on 16 vCPUs (AMD EPYC).", "r²SCAN single point in VASP, and its Bader charges in critic2, 3 runs (120 to 121 atoms): 491 to 544 s each on 16 vCPUs (AMD EPYC).", "r²SCAN single points without a core hole and with each, in VASP, from a semilocal warm-up, 4 runs (120 to 121 atoms): 385 to 1,736 s each on 16 vCPUs (AMD EPYC, Intel Xeon).", "HSE06 single point without a core hole, in VASP, from a semilocal warm-up, 3 runs (120 to 121 atoms): 1,438 to 2,360 s each on 16 vCPUs (AMD EPYC).", "HSE06 single point with a core hole, in VASP, from a semilocal warm-up, 6 runs (120 to 121 atoms): 981 to 1,730 s each on 16 vCPUs (AMD EPYC, Intel Xeon).", "PBEsol single points without a core hole and with each, in VASP, from a semilocal warm-up, 4 runs (120 to 121 atoms): 322 to 606 s each on 16 vCPUs (AMD EPYC, Intel Xeon).", "PBEsol single point without a core hole, in VASP, from a semilocal warm-up (120 atoms): 215 s on 16 vCPUs (AMD EPYC)."]}